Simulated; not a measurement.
{"formula": "Sc4Bi3Se", "space_group": "Cmmm", "property": "relaxed structure and formation energy", "method": {"name": "r²SCAN+rVV10", "program": "our DFT code", "known_error": "On compounds with a large volume per atom in our tests, it missed measured formation enthalpies by 0.06 eV per atom and volumes by 1.7% on average. Its competing phases and elements may have used one too. Put on one zero, their energies agreed within 0.13 meV per atom in nine of ten, but about one magnetic run in fifty ended in another state."}, "notes": ["A learned potential took the relaxation's first steps, and DFT finished it. No distortion of lower symmetry was looked for, except any that an order of spins or orbitals brings, so the crystal may be unstable against one.", "The hull is built from a list of measured and predicted phases of these elements, in the same method. Most of those were relaxed by a learned potential and then loosely by DFT, which in a few left the potential's cell as it was.", "In our tests the cohesive energies of 22 transition metals missed by 0.4 eV per atom on average, and a compound carries its elements' errors in proportion.", "Without spin–orbit coupling, which lowers free atoms of Tl, Pb, Bi and Po, the cohesive energy is too high.", "The states at the Fermi level are averaged over about 0.1 eV.", "A label such as Sc1 counts that element's sites, in the structure's order.", "The formation energy is relative to hcp Sc (ferromagnetic in r²SCAN+rVV10, unlike the real metal; the moments lower it by about 40 meV per atom), rhombohedral Bi and trigonal Se.", "Our list of phases has no other structure of this formula, so none was compared."], "structure": {"cell": {"a": 8.296, "b": 11.714, "c": 4.135}, "sites": [["Sc", "4g", 0.2391, 0, 0], ["Sc", "4j", 0, 0.2432, 0.5], ["Bi", "2c", 0.5, 0, 0.5], ["Bi", "4e", 0.25, 0.25, 0], ["Se", "2d", 0, 0, 0.5]], "relaxed_in": "r²SCAN+rVV10", "before_relaxation": {"source": "a calculated one from the Alexandria database", "space_group": "Cmmm", "cell": {"a": 8.366, "b": 11.793, "c": 4.165}, "sites": [["Sc", "4g", 0.2362, 0, 0], ["Sc", "4j", 0, 0.242, 0.5], ["Bi", "2c", 0.5, 0, 0.5], ["Bi", "4e", 0.25, 0.25, 0], ["Se", "2d", 0, 0, 0.5]]}}, "values": {"formation_energy_eV_per_atom": -1.071, "energy_above_hull_meV_per_atom": 43, "cohesive_energy_eV_per_atom": 4.47, "band_gap_eV": 0.0, "states_at_fermi_level_per_eV_per_atom": 0.33, "unenhanced_sommerfeld_coefficient_mJ_per_K2_per_mol_of_atoms": 0.79, "density_g_per_cm3": 7.32, "volume_Å3_per_atom": 25.12, "magnetic_order": "none", "formation_energy_with_spin_orbit_eV_per_atom": -1.057, "band_gap_with_spin_orbit_eV": 0.0, "states_at_fermi_level_with_spin_orbit_per_eV_per_atom": 0.37, "dimensions_of_bonding": 3, "is_polar": false, "nearest_neighbours_Å": {"Sc–Se": 2.85, "Sc–Bi": 2.93}, "neighbours": {"Sc1": "2 Se at 2.87 Å and 4 Bi (2 at 2.93 and 2 at 2.99 Å)", "Sc2": "1 Se at 2.85 Å and 5 Bi (4 at 2.93 and 1 at 3.01 Å)", "Bi1": "6 Sc (4 at 2.99 and 2 at 3.01 Å) [octahedron]", "Bi2": "6 Sc at 2.93 Å [octahedron]", "Se": "6 Sc (2 at 2.85 and 4 at 2.87 Å) [SeSc₆ octahedron]"}, "shortest_distances_of_other_pairs_Å": {"Sc–Sc": 3.97}, "lowest_mixture_of_other_formulas": [{"formula": "ScBi", "space_group": "P6_3/mmc", "share_of_atoms": 0.75, "formation_energy_eV_per_atom": -0.864, "structure_is_from": "our own calculations"}, {"formula": "ScSe", "space_group": "P6_3/mmc", "share_of_atoms": 0.25, "formation_energy_eV_per_atom": -1.866, "structure_is_by_analogy": true}], "energy_above_that_mixture_meV_per_atom": 43}, "notes_on_the_results": {"notes": ["The values with spin–orbit coupling rest on a further run, with no atom moved. All the others leave it out. In our tests on six compounds, our DFT code and VASP differed by 0.01 eV per atom on average in the coupling's effect on the formation energy. The coupling's change in the states at the Fermi level is only rough, above all near a band's edge, since its tetrahedra aren't corrected for the bands' curvature.", "The ScSe in the mixture lies 33 meV per atom below a measured form, which is in space group Fm-3m (COD 1537916).", "No lower state came from starting with parallel or opposed spins."]}, "run_times": {"relaxation_and_ground_state": ["The learned potential PET-MAD, first guess at the structure, which DFT may not use (8 atoms): 12 s on 4 vCPUs (Intel Xeon).", "Our DFT code, r²SCAN+rVV10 single point, 8 runs (8 atoms): from 5 s (144 k-points, light settings) to 15 s (144 k-points, spin-polarised, light settings) on 4 vCPUs (AMD EPYC), summing to 80 s.", "Our DFT code, r²SCAN+rVV10 single point, 4 runs (16 atoms, spin-polarised, light settings): from 9 s (72 k-points) to 12 s (96 k-points) on 16 vCPUs (AMD EPYC), summing to 42 s.", "Our DFT code, r²SCAN+rVV10 relaxation (8 atoms, 225 k-points, 5 steps): 7 s on 16 vCPUs (AMD EPYC).", "Our DFT code, r²SCAN+rVV10 single point with band energies (8 atoms, 240 k-points, bands at 185 k-points): 10 s on 16 vCPUs (AMD EPYC).", "Our DFT code, r²SCAN+rVV10 single point with density of states (8 atoms, 96 k-points, 768-point k-mesh for the density of states): 8 s on 16 vCPUs (AMD EPYC).", "Our DFT code, r²SCAN+rVV10+SOC single point with density of states (8 atoms, 96 k-points, 768-point k-mesh for the density of states): 24 s on 16 vCPUs (AMD EPYC).", "Together these used 30 vCPU-minutes."]}}